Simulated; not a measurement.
{"formula": "AgZrF5", "space_group": "Immm", "property": "refractive index and optical absorption", "method": {"name": "r²SCAN by independent particles, moved to HSE06's gap, without excitons, local fields, phonons or spin–orbit coupling", "program": "dft", "known_error": "In our tests on 54 crystals with direct gaps over 1.2 eV, it missed the refractive index measured below the gap by 3% on average, while Abbe numbers were about a quarter too high, and absorption near the edge was often only half the measured."}, "notes": ["The onsets rest on HSE06's gap, which is too narrow in such halides, and leave out excitons, which lower a real edge and so take back part of that error. In our tests on five, that gap lay from 1.5 eV under the measured edge of absorption to 0.3 above it.", "Coordinates of k are in the reciprocal axes of the conventional cell.", "The remaining notes are on the crystal's structure and ground state.", "r²SCAN puts Cu's and Ag's filled d levels too high, so such a compound's gap is typically 1 to 2 eV too narrow, and can close."], "caution": "Some of these results are doubtful; see the notes after them.", "structure": {"cell": {"a": 4.164, "b": 6.968, "c": 8.608}, "sites": [["Ag", "2a", 0, 0, 0], ["Zr", "2c", 0.5, 0.5, 0], ["F", "2d", 0.5, 0, 0.5], ["F", "4h", 0, 0.2859, 0.5], ["F", "4i", 0, 0, 0.2701]], "relaxed_in": "r²SCAN", "starting_structure": "a calculated one from the Alexandria database"}, "values": {"refractive_index_at_long_wavelengths": 1.5, "electronic_permittivity": 2.24, "refractive_index_at_589_nm": 1.51, "refractive_index_at_589_nm_by_polarisation": {"along a": 1.46, "along b": 1.53, "along c": 1.53}, "birefringence_at_long_wavelengths": 0.061, "birefringence_at_589_nm": 0.066, "abbe_number": 56, "onset_of_direct_absorption_at_1_per_μm_eV": 5.4, "onset_above_band_gap_eV": 0.44, "onset_of_direct_absorption_at_10_per_μm_eV": 6.22, "direct_absorption_at_589_nm_per_μm": 0, "efficiency_of_an_ideal_solar_cell_0.5_μm_thick_by_direct_absorption_percent": 0.0}, "ground_state": {"method": "r²SCAN", "program": "dft", "energy_above_hull_meV_per_atom": 90, "magnetic_order": "none"}, "notes_on_the_results": {"notes": ["Every transition is moved up by 1.54 eV, which makes the least direct gap 5.32 eV, as in HSE06. The band gap in HSE06 is 4.96 eV, and without phonons nothing is absorbed between the two.", "The transition across r²SCAN's least direct gap, at the zone-boundary point k = (0, 0.5, 0.5), is weak: its Kane energy 2|p|²/m is 0.07 eV, as a mean over polarisations (0.21 along a, 0.00 along b and 0.00 along c). No transition at that point up to 3.0 eV higher has a mean Kane energy of 1 eV.", "Some polarisation reaches 1 per μm at 5.33 eV, and at 5.54 eV all of them do, a spread of 0.21 eV. By axis, it is first reached at 5.33 eV along a, 5.52 eV along b and 5.54 eV along c.", "Up to 12 eV, the mean ε₂, smoothed, has peaks of 0.53 at 6.3 eV, 0.64 at 7.2 eV, 5.4 at 10.0 eV and 1.9 at 10.8 eV.", "The mean indices, the absorption, its onsets and the efficiency are from n and k averaged over the three principal polarisations, whose permittivities are the eigenvalues of the complex tensor. The electronic permittivity is the mean of those eigenvalues in the static limit, and so needn't be the mean index squared.", "Spin–orbit coupling, which is left out, narrows the band gap by 0.06 eV, and may move the onsets by as much.", "The remaining notes are on the crystal's structure and ground state.", "The crystal's relaxation began in space group C2/c with 14 atoms in the primitive cell, and ended within 0.03 Å of the higher symmetry of space group Immm."]}, "run_times": {"this_property": ["HSE06 single point with band energies (7 atoms, 45 k-points, bands at 6 k-points): 11 s on 16 vCPUs (AMD EPYC).", "r²SCAN single point with independent-particle optics, 2 runs (7 atoms, 144 k-points): 9 s (1 k-point for the optics, 20 empty bands) and 74 s (31 empty bands) on 4 vCPUs (AMD EPYC).", "Together these used 8.5 vCPU-minutes."]}}